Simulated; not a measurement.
{"formula": "Ce2Pd4In5", "space_group": "P2_1/m", "property": "Bader charges", "method": {"name": "r²SCAN, with Bader's analysis of the density", "program": "our DFT code", "known_error": "In our tests on over 100 crystals, our DFT code's and VASP's mean charges of an element differed by 0.01 e in the median, and by about 0.3 e at most, in perchlorates, where our DFT code's match a calculation with all the electrons."}, "notes": ["Sites are numbered by element in the order of the structure's list, and are given only where an element's atoms differ by 0.05 e or more.", "A Bader charge is not an oxidation state: in a salt it's usually smaller, and in an alloy it also counts how the atoms share the space.", "Our own script averages the atoms' charges, and gives any maximum of the density on a bond between two like atoms of a non-metal or metalloid to those atoms.", "Electrons between the atoms, as in an electride, count as an atom's unless the density has a maximum there.", "The remaining notes are on the crystal's structure and ground state.", "r²SCAN leaves the 4f electron of trivalent Ce at the Fermi level, which can make an insulator a metal. A partly filled 4f shell has several states in r²SCAN, and a calculation can end in one that is up to 0.1 eV per atom above the lowest.", "r²SCAN can give a metal moments that are too large, or that the real one lacks, and can choose the wrong order."], "values": {"mean_charges_e": {"Ce": 1.44, "Pd": -0.89, "In": 0.13}, "charges_of_unlike_sites_e": {"Ce1": 1.47, "Ce2": 1.41, "Pd1": -0.71, "Pd2": -0.98, "Pd3": -0.82, "Pd4": -1.04, "In1": 0.26, "In2": 0.29, "In3": -0.08, "In4": 0.31, "In5": -0.11}, "mean_basin_volumes_Å3": {"Ce": 21.7, "Pd": 21.4, "In": 21.0}}, "structure": {"cell": {"a": 9.652, "b": 4.662, "c": 10.687, "beta": 103.47}, "sites": [["Ce", "2e", 0.1764, 0.25, 0.2011], ["Ce", "2e", 0.2684, 0.25, 0.6114], ["Pd", "2e", 0.3787, 0.25, -0.0005], ["Pd", "2e", 0.4831, 0.25, 0.3125], ["Pd", "2e", 0.8712, 0.25, 0.9876], ["Pd", "2e", 0.9328, 0.25, 0.3192], ["In", "2e", 0.0936, 0.25, 0.8608], ["In", "2e", 0.5815, 0.25, 0.8502], ["In", "2e", 0.6099, 0.25, 0.5741], ["In", "2e", 0.6704, 0.25, 0.1511], ["In", "2e", 0.9197, 0.25, 0.5804]], "relaxed_in": "r²SCAN", "starting_structure": "a calculated one from the Materials Project"}, "ground_state": {"method": "r²SCAN", "program": "our DFT code", "energy_above_hull_meV_per_atom": 11, "magnetic_order": "antiferromagnetic", "kind_of_order_is_decided_in_this_method": false}, "run_times": {"this_property": ["Our DFT code, r²SCAN single point with Bader charges (44 atoms, 96 k-points, spin-polarised): 10 min on 16 vCPUs (Intel Xeon)."]}}